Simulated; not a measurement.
{"formula": "AgInTeSe", "space_group": "I2_12_12_1", "property": "vacancy", "of": {"defect": "In vacancy", "charge": 0}, "method": {"name": "r²SCAN+rVV10 supercell, relaxed in a fixed cell", "program": "dft", "known_error": "In 25 pure metals the vacancy's energy was 0.3 eV from the measured one on average and up to 1.1 eV off, and five vacancies other than O's in compounds with a gap were 0.2 to 1.1 eV too low; no alloy or metallic compound was checked, and of magnetic compounds only two oxides, whose O vacancies were 0.3 and 0.9 eV too high."}, "notes": ["It is in a supercell of 64 atoms that repeats every 12.7 Å.", "In the compound the chemical potential of In is at most its element's, and wherever it is lower, the vacancy costs less by as much.", "This functional tends to spread holes that may really be localised, with a distortion and a deep level, and no starting structure was made to localise a single one.", "Only the neutral defect was calculated, though in a crystal with a gap a charged one may cost less.", "The values leave out spin–orbit coupling.", "The remaining notes are on the crystal's structure and ground state.", "r²SCAN+rVV10 puts Cu's and Ag's filled d levels too high, so such a compound's gap is typically 0.6 to 1.1 eV too narrow, and can close.", "With spin–orbit coupling a gap in r²SCAN+rVV10 is usually too narrow, so it needn't be nearer the real one than the gap without."], "values": {"formation_energy_with_its_atom_put_in_its_element_eV": 2.95, "the_same_with_no_atom_moved_eV": 3.99, "element_as": "fcc In (space group Fm-3m)", "change_of_net_moment_muB": null}, "structure": {"cell": {"a": 6.239, "b": 6.37, "c": 12.242}, "sites": [["Ag", "4c", 0, 0.25, 0.1101], ["In", "4c", 0, 0.25, 0.6203], ["Te", "4a", 0.7618, 0, 0.25], ["Se", "4b", 0.25, 0.9871, 0]], "relaxed_in": "r²SCAN+rVV10", "starting_structure": "a calculated one from the Materials Project"}, "ground_state": {"method": "r²SCAN+rVV10", "program": "dft", "energy_above_hull_meV_per_atom": 11, "magnetic_order": "none"}, "notes_on_the_results": {"notes": ["Relaxing moves the nearest atoms: 2 Se by 0.21 Å inwards; 2 Te by 0.75 Å inwards. The only distance that shortens by 0.4 Å or more, to under 3.6 Å, is Te–Te, from 4.56 to 2.85 Å.", "It has no moment in this cell, where both spins share an odd number of electrons equally, though a lone vacancy would have at least one unpaired. The crystal's gap in r²SCAN+rVV10 is 0.46 eV, and the vacancy leaves 1.0 holes in the valence band or near it. Electrons or holes crowd the band of so small a cell, and an estimate of that, 0.07 eV, has been taken off the energy.", "A learned potential (PET-OMat) gave DFT its first guess. It also pushed the atoms around this vacancy to look for other minima, and the lowest that it reached in that way led DFT to the same energy as another starting structure. From the undistorted crystal, DFT reached the same energy. Six further starting structures for DFT had a new bond between two of the vacancy's anions, or one anion moved into the empty site. Those gave no clearly lower form. Also relaxed: the same site from a starting structure with bonded anions, 0.60 eV higher (its largest move is Se's 0.96 Å and its shortest new contact is Se–Se at 2.43 Å); the same site from a starting structure with bonded anions, 0.70 eV higher (its largest move is Te's 1.42 Å and its shortest new contact is Se–Te at 2.70 Å)."]}, "run_times": {"this_property": ["The learned potential PET-OMat, relaxations of a supercell with a vacancy (63 atoms, 1 defect position): 60 s on 16 vCPUs (AMD EPYC).", "r²SCAN+rVV10 relaxation in a fixed cell, 12 runs (9 k-points): from 55 s (64 atoms, 5 steps) to 6.7 min (63 atoms, spin-polarised, 6 steps) on 16 vCPUs, summing to 33 min.", "r²SCAN+rVV10 single point, 20 runs (63 atoms): from 46 s (9 k-points) to 6.4 min (9 k-points, spin-polarised) on 16 vCPUs, summing to 35 min.", "r²SCAN+rVV10 single point, 2 runs (8 atoms): 18 s (72 k-points) and 32 s (216 k-points) on 4 vCPUs (Intel Xeon 6975P-C).", "Together these used 18 vCPU-hours.", "Its runs, timed or not, include those on the perfect crystal, but not any shared ones behind its element's energy."]}}